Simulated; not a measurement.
{"formula": "Rb2UO4", "space_group": "I4/mmm", "property": "lattice thermal conductivity", "of": {"temperature_K": 600}, "method": {"name": "the phonons' Boltzmann equation with three-phonon, four-phonon and isotope scattering, and wave-like tunnelling between branches, on forces from r²SCAN", "program": "The DFT code, phono3py 4.13 and FourPhonon 1.3, with our own scripts for the force constants", "known_error": "In our test of r²SCAN near 300 K on 7 crystals with such strongly damped phonons, it was typically a factor of 1.4 from the measured value, and mostly too low."}, "notes": ["The crystal is taken as perfectly ordered, and any mixing of its elements on one kind of site, as in a solid solution, would usually lower the conductivity, and greatly if their masses differ widely.", "The conductivity is a mean over directions, for the perfect lattice as it is at 0 K, whether or not that survives to this temperature.", "The force constants were fitted to the forces in 98 randomly displaced supercells, with Born charges found by perturbation theory with r²SCAN.", "The strongest bonds set the cubic forces' share, which says little of a loosely held atom.", "The carriers' medians are weighted by the heat that each mode carries, and that of the free path needn't be the product of the other two. These medians follow whichever modes still carry the heat, so more scattering can raise them.", "The carriers' speed along a direction is only its part that way, and the figures that name no direction are of the mean.", "Branches are counted from the lowest at each wavevector.", "The phonons' mesh has 1,690 wavevectors, and a listed mode's share of the heat is that of all its equivalent wavevectors together. The modes nearest Γ also stand for the longer waves that the mesh misses, so their shares, and those of the lowest frequencies, depend on the mesh. The four-phonon rates are sampled at random, so the lifetime and share of a mode that is scattered mostly that way can be far off.", "Tunnelling between branches is in the conductivity, and is left out of the shares of the heat and of the medians.", "Wavevectors q are in the reciprocal axes of the conventional cell.", "The vibrations are calculated without spin–orbit coupling, which can shift them with such heavy atoms.", "The remaining notes are on the crystal's structure and ground state.", "Where empty 5f levels set the gap, that in r²SCAN can be far narrower than a hybrid functional's, and we haven't tested it against measurement.", "With spin–orbit coupling a gap in r²SCAN is usually too narrow, so it needn't be nearer the real one than the gap without."], "caution": "Some of these results are doubtful; see the notes after them.", "values": {"conductivity_W_per_m_K": 1.8, "conductivity_by_axis_W_per_m_K": {"a": 2.2, "b": 2.2, "c": 1.0}, "isotopically_pure_conductivity_W_per_m_K": 1.8, "conductivity_in_100_nm_grains_W_per_m_K": 1.6, "conductivity_by_axis_within_one_100_nm_grain_W_per_m_K": {"a": 2.0, "b": 2.0, "c": 0.86}, "frequency_below_which_heat_is_carried_in_100_nm_grains_cm-1": {"50%": 75, "90%": 527}, "percent_of_heat_by_the_lowest_three_branches_in_100_nm_grains": 50, "lattice_thermal_diffusivity_mm2_per_s": 0.85, "isochoric_heat_capacity_MJ_per_m3_K": 2.09, "heat_carriers": {"median_free_path_nm": 3.4, "median_speed_km_per_s": 2.5, "median_lifetime_ps": 1.7, "percent_of_heat_capacity_that_carries_half_the_heat": 3.7}, "heat_carriers_along_the_best_direction": {"median_speed_km_per_s": 2.1, "median_lifetime_ps": 1.6, "percent_of_heat_capacity_that_carries_half_the_heat": 2.7}, "heat_carriers_along_the_worst_direction": {"median_speed_km_per_s": 2.3, "median_lifetime_ps": 2.6, "percent_of_heat_capacity_that_carries_half_the_heat": 0.37}, "frequency_below_which_heat_is_carried_cm-1": {"50%": 61, "90%": 514}, "percent_of_heat_by_frequency_cm-1": {"0 to 100": 59, "100 to 200": 14, "200 to 300": 7, "300 to 400": 6, "400 to 500": 3, "500 to 600": 4, "600 to 700": 3, "over 700": 4}, "percent_of_heat_by_branch": {"1": 22, "2": 20, "3": 14, "4": 1, "5": 1, "6": 1, "7 to 21": 42}, "modes_that_carry_the_most_heat": [{"branch": 3, "at": "q = (1/13, 0, 1/5)", "equivalent_wavevectors": 8, "frequency_cm-1": 30, "speed_km_per_s": 4.4, "lifetime_ps": 8.4, "percent_of_heat": 2.5}, {"branch": 3, "at": "q = (1/13, 0, 0)", "equivalent_wavevectors": 4, "frequency_cm-1": 29, "speed_km_per_s": 4.6, "lifetime_ps": 8.6, "percent_of_heat": 1.8}, {"branch": 2, "at": "q = (1/13, 0, 1/5)", "equivalent_wavevectors": 8, "frequency_cm-1": 18, "speed_km_per_s": 2.8, "lifetime_ps": 13, "percent_of_heat": 1.6}, {"branch": 1, "at": "q = (1/13, 0, 0)", "equivalent_wavevectors": 4, "frequency_cm-1": 8, "speed_km_per_s": 1.4, "lifetime_ps": 57, "percent_of_heat": 1.2}, {"branch": 1, "at": "q = (1/13, 0, 1/5)", "equivalent_wavevectors": 8, "frequency_cm-1": 16, "speed_km_per_s": 2.3, "lifetime_ps": 14, "percent_of_heat": 1.1}, {"branch": 2, "at": "q = (1/13, 1/13, 1/5)", "equivalent_wavevectors": 8, "frequency_cm-1": 28, "speed_km_per_s": 2.9, "lifetime_ps": 9.5, "percent_of_heat": 1.1}, {"branch": 3, "at": "q = (1/13, 1/13, 1/5)", "equivalent_wavevectors": 8, "frequency_cm-1": 38, "speed_km_per_s": 4.0, "lifetime_ps": 4.3, "percent_of_heat": 1.0}, {"branch": 2, "at": "q = (1/13, 0, 4/5)", "equivalent_wavevectors": 8, "frequency_cm-1": 36, "speed_km_per_s": 3.7, "lifetime_ps": 6.4, "percent_of_heat": 1.0}], "heat_capacity_weighted_anharmonic_linewidth_percent_of_frequency": 7.7, "that_linewidth_without_four_phonon_scattering_percent": 4.9, "cubic_forces_at_classical_thermal_displacements_percent_of_harmonic": 24, "four_phonon_percent_of_heat_carrying_phonons_scattering": 24, "tunnelling_percent_of_conductivity": 16}, "structure": {"cell": {"a": 4.363, "c": 13.939}, "sites": [["Rb", "4e", 0, 0, 0.3468], ["U", "2a", 0, 0, 0], ["O", "4c", 0, 0.5, 0], ["O", "4e", 0, 0, 0.1384]], "relaxed_in": "r²SCAN", "starting_structure": "a calculated one from the Materials Project"}, "ground_state": {"method": "r²SCAN", "program": "dft", "energy_above_hull_meV_per_atom": 0, "magnetic_order": "none"}, "notes_on_the_results": {"notes": ["The conductivity would be 37% higher without four-phonon scattering, and 2% lower in the relaxation-time approximation.", "Our own correction for the longest sound waves, which phono3py's mesh samples poorly, gives 5% of the conductivity.", "The grains' walls are taken to scatter every phonon. The conductivity in grains includes 0.28 W/(m K) of tunnelling, which was calculated again with the walls' scattering added to the modes' widths. The values by axis within one grain include tunnelling.", "Tunnelling isn't calculated again for the mean values without four-phonon scattering and with one isotope of each element, but is held at 0.28 W/(m K).", "By the fitted force constants, the lowest optical mode at Γ is 79 cm⁻¹, moving the atoms mostly perpendicular to c, with 100% of its kinetic energy on Rb; and the lowest mode of the waves that double the cell, at the zone-boundary point q = (0, 0, 1), is 22 cm⁻¹, moving the atoms mostly perpendicular to c, with 56% of its kinetic energy on U, 30% on Rb and 15% on O. Under 40 cm⁻¹ the fit can be off by tens of cm⁻¹, and can hide a weak instability. A mode can be low because its atoms are heavy, so these shares needn't show which atom is held most loosely.", "At 600 K its phonons are strongly damped. Heat then also shifts their frequencies, which is left out, and can change the value by a third or more.", "A separate calculation of its harmonic spectrum, by frozen waves, found no imaginary mode at its own wavevectors.", "The remaining notes are on the crystal's structure and ground state.", "Learned potentials relaxed some other structures of this formula and put them higher, and DFT didn't calculate them, so one may still be lower."]}, "run_times": {"this_property": ["Drawing of randomly displaced supercells: 1 s on 4 vCPUs (Intel Xeon).", "r²SCAN single point, 102 runs: from 17 s (21 atoms, 2×2×2 k-mesh) to 79 s (35 atoms, 12 k-points) on 4 vCPUs (AMD EPYC), summing to 70 min.", "r²SCAN DFPT permittivity and Born charges with their ground state (7 atoms, 147 k-points, 256-point k-mesh for the field's response in a reduced basis, 448-point k-mesh for the sum of the electric susceptibility): 3.2 min on 4 vCPUs (AMD EPYC).", "phono3py and FourPhonon, phonon Boltzmann transport with three-phonon scattering and randomly sampled four-phonon processes, after a fit of force constants to given forces (7 atoms, 1,690 three-phonon q-points): 5.2 min on 16 vCPUs (AMD EPYC).", "Together these used 6.3 vCPU-hours."]}}